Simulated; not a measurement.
{"formula": "Ba2AuGe", "space_group": "Cmcm", "property": "plasma frequency and Fermi velocity", "method": {"name": "r²SCAN", "program": "The DFT code and BoltzTraP2 26.3.1", "known_error": "In our tests on 28 metals, its plasma frequencies missed the measured ones by 13% in the median and were mostly too high, most of all in the magnets Fe and FeSn, at 1.7 and 2.6 times the measured."}, "notes": ["BoltzTraP2 interpolated the bands from 362 irreducible k-points. The sums over the Fermi surface are at 300 K, without spin–orbit coupling. The plasma frequency is Drude's, unscreened. All electrons are taken to have one mean free path λ, which isn't calculated. Correlations that make electrons heavier are left out."], "structure": {"cell": {"a": 4.944, "b": 26.1, "c": 4.425}, "sites": [["Ba", "4c", 0, 0.0643, 0.25], ["Ba", "4c", 0, 0.3145, 0.25], ["Au", "4c", 0, 0.19, 0.25], ["Ge", "4c", 0, 0.4706, 0.25]], "relaxed_in": "r²SCAN", "starting_structure": "a calculated one from the Alexandria database"}, "values": {"plasma_frequency_eV": 3.04, "rms_fermi_velocity_1e5_m_per_s": 4.73, "resistivity_times_mean_free_path_1e-16_ohm_m2": 26.5, "lowest_plasma_frequency_eV": 0.77, "highest_plasma_frequency_eV": 3.88, "resistivity_times_mean_free_path_along_best_axis_1e-16_ohm_m2": 17.7, "resistivity_times_mean_free_path_along_worst_axis_1e-16_ohm_m2": 341}, "ground_state": {"method": "r²SCAN", "program": "dft", "energy_above_hull_meV_per_atom": 53, "magnetic_order": "none"}, "notes_on_the_results": {"notes": ["The plasma frequency is 3.88 eV along c, 3.48 along a and 0.77 along b, with a root mean square of 3.04. On their own k-mesh, these sums have 0.56 states per eV and atom at the Fermi level.", "The resistivity times λ is 17.7 × 10⁻¹⁶ Ω m² along c, 18.6 along a and 341 along b, with a harmonic mean of 26.5."]}, "run_times": {"this_property": ["r²SCAN single point with band energies (8 atoms, 168 k-points, bands at 65 k-points): 24 s on 4 vCPUs (AMD EPYC).", "r²SCAN single point with band energies, 4 runs (8 atoms, 168 k-points): from 14 s (bands at 144 k-points) to 21 s (bands at 320 k-points) on 16 vCPUs (AMD EPYC), summing to 70 s.", "BoltzTraP2, band interpolation and Boltzmann transport, 3 runs (8 atoms, 5 bands): from 3 s (65 irreducible k-points) to 3 s (362 irreducible k-points) on 4 vCPUs (Intel Xeon), summing to 9 s.", "Together these used 21 vCPU-minutes."]}}